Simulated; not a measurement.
{"material": "amorphous Ga₆₀Zn₄₀ oxide", "family": "amorphous oxide semiconductors", "design": {"base": "Zn", "second": "Ga", "second_percent": 60, "third": null, "third_percent": 0, "fourth": null, "fourth_percent": 0}, "nominal_atomic_percent": {"Ga": 26.09, "O": 56.52, "Zn": 17.39}, "method": "One cell of this glass, which learned potentials quenched from the melt and DFT then relaxed. One cell's values scatter about the glass's. Springs kept the hot anions from pairing. So fast a quench leaves more disorder than a real glass has, and the composition may really crystallise or unmix. VASP then calculated the cells in r²SCAN+rVV10 at one k-point, without spin. A cell counts as relaxed if no force is over 0.15 eV/Å. A learned potential proposes how the ions follow a strain or a field, and directions in which it slides are pinned. That can leave one cell's modulus a fifth too high. The moduli are Voigt's averages, an upper bound. Neighbours are counted within 1.32 times the cation's usual distance to its three nearest anions, and their means are over the cations. The mean bond length averages each kind of bond's median. The formation energy is from the elements' crystals and molecules, whose runs had their own cutoff and k-meshes, with no correction. The electrons' responses are plain r²SCAN's. ε∞ is from our DFT code, by perturbation theory on a 3×3×3 mesh, with the cells as VASP had relaxed them. The ions' part of κ is VASP's, with Born charges from a finite field at one k-point. The spectrum is VASP's, of independent electrons on a 3×3×3 mesh, with the empty bands raised by HSE06's shift. Tauc's line is fitted where α is 30,000 to 200,000 per cm, and no gap is given where it ends well below the cells' lowest transitions. The index is at 633 nm, from our DFT code's ε∞, with that spectrum's dispersion.", "check_against_measurements": {"summary": "Against measurements on dense films and bulk glasses of oxides and oxynitrides, this method's mean error, and its root-mean-square error in a change, were: density 1% low and 5% (45 cases); Young's modulus 18% low and 21% (29 cases); index 1% high and 3% (34 cases); dielectric constant κ 3% low and 37% (76 cases); Tauc gap 13% low and 23% (31 cases, and 1 with no value). Over amorphous materials of all sorts, they were 1% high and 2% for 50 bond lengths, and 1% high and 13% for 53 coordination numbers. No formation energy or thermal conductivity was compared. Those cases had ε∞ from VASP's finite field at one k-point, so the index and κ with our DFT code's ε∞ haven't been compared with measurements.", "properties": {"density": {"bar": "met", "least_change_taken_as_resolved": "12%"}, "Young's modulus": {"bar": "missed, with an error in a change of 21% (23% among films), against a bar of 11% and 64% for predicting no change", "least_change_taken_as_resolved": "26%"}, "refractive index": {"bar": "missed, with an error in a change of 4.1% among films, against a bar of 3.5% and 19% for predicting no change", "least_change_taken_as_resolved": "7%"}, "dielectric constant κ": {"bar": "missed, with an error in a change of 37% (45% among films), against a bar of 15% and 90% for predicting no change", "least_change_taken_as_resolved": "57%"}, "mean bond length": {"bar": "missed, with an error in a change of 2.7% among films, against a bar of 2% and 22% for predicting no change", "least_change_taken_as_resolved": "4%"}, "mean coordination number": {"bar": "missed, with an error in a change of 13% (15% among films), against a bar of 10% and 69% for predicting no change", "least_change_taken_as_resolved": "17%"}}}, "atoms_in_the_cell": {"Ga": 26, "O": 57, "Zn": 18}, "density_g_per_cm3": 5.23, "youngs_modulus_gpa": 99.499, "mean_coordination": 4.409, "mean_bond_length_angstrom": 1.928, "formation_energy_ev_per_atom": -1.837, "static_dielectric_constant": 12.754, "refractive_index": 1.954, "bulk_modulus_gpa": 96.744, "shear_modulus_gpa": 37.445, "electronic_dielectric_constant": 3.685, "hse06_gap_between_levels_at_gamma_ev": 3.125, "failures": [], "structure_from_the_learned_potential": {"cubic_cell_side_angstrom": 10.765, "positions_angstrom": {"Ga": [[8.286, 5.581, 4.645], [1.676, 8.082, 8.037], [0.435, 0.454, 0.019], [1.991, 9.232, 4.919], [8.521, 7.686, 1.234], [0.776, 5.426, 9.666], [5.54, 2.048, 8.381], [8.42, 0.321, 4.893], [2.533, 9.257, 0.221], [6.155, 1.98, 3.131], [3.878, 6.882, 9.563], [0.385, 0.965, 3.291], [9.859, 9.092, 9.544], [1.54, 3.242, 0.99], [5.759, 10.531, 6.439], [0.649, 6.185, 5.381], [7.002, 2.33, 0.496], [4.004, 1.176, 0.658], [8.083, 4.539, 1.654], [0.654, 2.643, 8.614], [6.098, 7.521, 7.298], [3.674, 6.765, 5.916], [4.934, 9.593, 9.248], [6.489, 8.318, 4.188], [0.226, 3.895, 3.806], [3.851, 7.434, 2.765]], "O": [[10.236, 2.187, 4.357], [5.227, 8.612, 2.909], [3.145, 8.853, 9.177], [1.91, 6.762, 6.669], [7.66, 9.125, 1.967], [10.466, 8.23, 7.989], [4.154, 3.184, 7.821], [6.777, 3.592, 8.04], [7.367, 6.474, 8.027], [6.373, 3.566, 1.929], [9.587, 0.16, 9.548], [1.715, 4.158, 8.652], [10.19, 7.695, 1.923], [2.315, 0.314, 0.591], [4.478, 6.626, 7.742], [6.118, 9.277, 7.784], [1.93, 6.82, 9.44], [1.88, 0.085, 4.009], [4.437, 5.277, 10.262], [0.869, 4.141, 5.647], [7.192, 1.01, 1.731], [5.408, 7.862, 10.008], [7.534, 6.136, 0.97], [9.071, 4.589, 3.207], [3.033, 7.791, 4.434], [0.7, 2.255, 10.378], [4.957, 2.617, 4.456], [6.957, 9.891, 5.097], [5.508, 7.458, 5.553], [10.414, 0.697, 1.623], [4.466, 0.45, 8.326], [1.545, 1.815, 7.206], [2.625, 7.825, 1.425], [8.007, 7.301, 3.994], [0.877, 5.671, 3.6], [9.61, 5.988, 5.877], [9.825, 5.419, 9.114], [4.395, 5.681, 2.795], [7.501, 1.807, 4.415], [6.802, 1.188, 7.172], [9.454, 0.255, 6.431], [4.118, 10.705, 5.65], [8.365, 3.459, 0.116], [0.34, 8.237, 4.994], [4.689, 0.955, 2.405], [3.914, 4.95, 5.799], [4.659, 10.19, 0.222], [1.03, 4.988, 0.683], [8.53, 8.106, 10.188], [9.641, 10.325, 3.771], [1.252, 2.739, 2.695], [1.788, 9.575, 6.798], [3.356, 2.994, 0.598], [6.783, 4.722, 5.258], [9.694, 2.686, 7.927], [0.713, 9.381, 10.395], [5.55, 1.972, 10.262]], "Zn": [[5.367, 4.762, 7.291], [5.915, 9.929, 1.642], [9.706, 8.333, 3.672], [2.528, 3.775, 6.637], [9.284, 6.581, 7.682], [8.656, 0.959, 8.058], [10.648, 2.289, 6.17], [3.687, 1.036, 4.102], [6.84, 2.872, 5.899], [3.487, 3.791, 9.522], [5.0, 4.558, 4.242], [2.9, 0.431, 7.177], [7.015, 6.806, 9.929], [10.498, 9.466, 6.426], [8.77, 10.651, 1.942], [8.489, 4.012, 8.912], [4.713, 4.615, 1.258], [0.987, 6.585, 1.881]]}}, "structure_relaxed_by_dft": {"cubic_cell_side_angstrom": 10.74, "positions_angstrom": {"Ga": [[8.274, 5.553, 4.635], [1.664, 8.076, 8.032], [0.427, 0.464, 0.006], [2.001, 9.221, 4.914], [8.478, 7.654, 1.252], [0.759, 5.423, 9.66], [5.519, 2.036, 8.36], [8.429, 0.346, 4.864], [2.534, 9.248, 0.219], [6.133, 1.977, 3.135], [3.86, 6.866, 9.548], [0.387, 0.96, 3.27], [9.816, 9.065, 9.538], [1.542, 3.231, 0.999], [5.763, 10.491, 6.394], [0.663, 6.177, 5.372], [7.004, 2.309, 0.499], [3.996, 1.179, 0.654], [8.082, 4.511, 1.654], [0.644, 2.661, 8.581], [6.103, 7.502, 7.266], [3.671, 6.757, 5.906], [4.93, 9.568, 9.227], [6.504, 8.304, 4.136], [0.239, 3.884, 3.804], [3.84, 7.412, 2.756]], "O": [[10.192, 2.173, 4.337], [5.203, 8.601, 2.891], [3.137, 8.844, 9.144], [1.909, 6.746, 6.676], [7.629, 9.091, 2.016], [10.425, 8.218, 7.972], [4.132, 3.172, 7.796], [6.754, 3.583, 8.01], [7.348, 6.427, 8.009], [6.367, 3.548, 1.928], [9.536, 0.166, 9.542], [1.707, 4.176, 8.624], [10.172, 7.677, 1.895], [2.297, 0.331, 0.602], [4.473, 6.625, 7.724], [6.123, 9.258, 7.763], [1.916, 6.816, 9.445], [1.885, 0.09, 3.992], [4.46, 5.254, 10.213], [0.861, 4.124, 5.639], [7.175, 0.979, 1.732], [5.393, 7.845, 10.0], [7.493, 6.102, 0.981], [9.084, 4.561, 3.202], [3.022, 7.764, 4.422], [0.707, 2.267, 10.348], [4.928, 2.599, 4.473], [6.975, 9.87, 5.064], [5.511, 7.455, 5.521], [10.364, 0.74, 1.601], [4.441, 0.449, 8.325], [1.536, 1.812, 7.186], [2.616, 7.807, 1.416], [8.009, 7.26, 3.951], [0.907, 5.664, 3.59], [9.594, 5.974, 5.868], [9.777, 5.429, 9.119], [4.379, 5.655, 2.776], [7.487, 1.828, 4.41], [6.786, 1.174, 7.154], [9.442, 0.274, 6.422], [4.104, 10.653, 5.631], [8.372, 3.44, 0.11], [0.35, 8.215, 4.99], [4.672, 0.962, 2.403], [3.903, 4.941, 5.782], [4.633, 10.16, 0.227], [1.011, 4.971, 0.699], [8.461, 8.104, 10.181], [9.654, 10.293, 3.757], [1.289, 2.722, 2.713], [1.776, 9.566, 6.789], [3.363, 3.004, 0.6], [6.758, 4.712, 5.244], [9.654, 2.694, 7.901], [0.709, 9.359, 10.362], [5.547, 1.955, 10.242]], "Zn": [[5.341, 4.762, 7.29], [5.896, 9.923, 1.643], [9.708, 8.305, 3.659], [2.526, 3.764, 6.611], [9.26, 6.574, 7.66], [8.618, 0.968, 8.049], [10.606, 2.251, 6.15], [3.659, 1.047, 4.095], [6.842, 2.877, 5.914], [3.463, 3.78, 9.496], [4.975, 4.537, 4.225], [2.893, 0.433, 7.168], [6.979, 6.761, 9.913], [10.473, 9.452, 6.41], [8.757, 10.605, 1.931], [8.456, 4.018, 8.886], [4.715, 4.596, 1.24], [1.001, 6.579, 1.875]]}}, "run_times": ["r²SCAN response to a field in our DFT code, 4 runs (99 to 101 atoms): 26 to 31 s each on one H100."]}